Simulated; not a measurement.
{"formula": "Zn2InGa2", "space_group": "I4/mmm", "property": "relaxed structure and formation energy", "method": {"name": "r²SCAN", "program": "dft", "known_error": "On alloys and other crystals with few anions or none in our tests, it missed measured formation enthalpies by 0.05 eV per atom and volumes by 1.5% on average. Its competing phases and elements may have used any of our builds. Put on one zero, their energies agreed within 0.13 meV per atom in nine of ten, but about one magnetic run in fifty ended in another state."}, "notes": ["A learned potential took the relaxation's first steps, and DFT finished it. No distortion of lower symmetry was looked for, except any that an order of spins or orbitals brings, so the crystal may be unstable against one.", "The hull is built from a list of measured and predicted phases of these elements, in the same method. Most of those were relaxed by a learned potential and then loosely by DFT, which in a few left the potential's cell as it was.", "The states at the Fermi level are averaged over about 0.1 eV.", "The formation energy is relative to hcp Zn, tetragonal In and α-Ga.", "Our list of phases has no other structure of this formula, so none was compared."], "values": {"formation_energy_eV_per_atom": 0.054, "energy_above_hull_meV_per_atom": 58, "cohesive_energy_eV_per_atom": 2.15, "band_gap_eV": 0.0, "states_at_fermi_level_per_eV_per_atom": 0.28, "unenhanced_sommerfeld_coefficient_mJ_per_K2_per_mol_of_atoms": 0.67, "density_g_per_cm3": 6.85, "volume_Å3_per_atom": 18.68, "magnetic_order": "none", "dimensions_of_bonding": 3, "is_polar": false, "nearest_neighbours_Å": {"Ga–Ga": 2.49, "Zn–Ga": 2.59, "In–Ga": 3.12}, "neighbours": {"Zn": "4 Ga at 2.59 Å, 4 Zn at 2.86 Å and 4 In at 3.50 Å [distorted cuboctahedron]", "In": "8 Ga at 3.12 Å and 8 Zn at 3.50 Å", "Ga": "1 Ga at 2.49 Å, 4 Zn at 2.59 Å and 4 In at 3.12 Å"}, "lowest_mixture_of_other_formulas": [{"formula": "Ga", "share_of_atoms": 0.4}, {"formula": "ZnIn2", "space_group": "Fm-3m", "share_of_atoms": 0.3, "formation_energy_eV_per_atom": -0.011, "structure_is_from": "Alexandria"}, {"formula": "Zn", "share_of_atoms": 0.3}], "energy_above_that_mixture_meV_per_atom": 58}, "structure": {"cell": {"a": 4.045, "c": 11.417}, "sites": [["Zn", "4d", 0, 0.5, 0.25], ["In", "2a", 0, 0, 0], ["Ga", "4e", 0, 0, 0.3911]], "relaxed_in": "r²SCAN", "before_relaxation": {"source": "a calculated one from the Alexandria database", "space_group": "I4/mmm", "cell": {"a": 4.098, "c": 11.718}, "sites": [["Zn", "4d", 0, 0.5, 0.25], ["In", "2a", 0, 0, 0], ["Ga", "4e", 0, 0, 0.3916]]}}, "notes_on_the_results": {"notes": ["No lower state came from starting with parallel spins."]}, "run_times": {"relaxation_and_ground_state": ["The learned potential PET-MAD, first guess at the structure, which DFT may not use (5 atoms): 11 s on 4 vCPUs (Intel Xeon).", "r²SCAN single point, 4 runs (5 atoms): from 5 s (100 k-points, spin-polarised) to 9 s (400 k-points, spin-polarised, light settings) on 4 vCPUs (Intel Xeon), summing to 28 s.", "r²SCAN relaxation, 2 runs (5 atoms): 12 s (400 k-points, 6 steps) and 20 s (864 k-points, 5 steps) on 4 vCPUs (Intel Xeon).", "r²SCAN single point with band energies (5 atoms, 512 k-points, bands at 187 k-points): 15 s on 4 vCPUs (Intel Xeon).", "Together these used 5.7 vCPU-minutes."]}}